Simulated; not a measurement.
{"material": "amorphous Hf₅₉Si₁₈Al₁₅Ti₈ oxide", "family": "amorphous high-κ oxides", "design": {"base": "Hf", "second": "Al", "second_percent": 15, "third": "Si", "third_percent": 18, "fourth": "Ti", "fourth_percent": 8, "nitrogen": 0}, "nominal_atomic_percent": {"Al": 5.13, "Hf": 20.17, "O": 65.81, "Si": 6.15, "Ti": 2.74}, "method": "One cell of this glass, which learned potentials quenched from the melt and DFT then relaxed. One cell's values scatter about the glass's. Springs kept the hot anions from pairing. So fast a quench leaves more disorder than a real glass has, and the composition may really crystallise or unmix. VASP then calculated the cells in r²SCAN+rVV10 at one k-point, without spin. A cell counts as relaxed if no force is over 0.15 eV/Å. A learned potential proposes how the ions follow a strain or a field, and directions in which it slides are pinned. That can leave one cell's modulus a fifth too high. The moduli are Voigt's averages, an upper bound. Neighbours are counted within 1.32 times the cation's usual distance to its three nearest anions, and their means are over the cations. The mean bond length averages each kind of bond's median. The formation energy is from the elements' crystals and molecules, whose runs had their own cutoff and k-meshes, with no correction. The electrons' responses are plain r²SCAN's. The spectrum is of independent electrons on a finer mesh, with the empty bands raised by HSE06's shift. Tauc's line is fitted where α is 30,000 to 200,000 per cm, and no gap is given where it ends well below the cells' lowest transitions. The index is at 633 nm, from ε∞ in a finite field, with that spectrum's dispersion.", "check_against_measurements": {"summary": "Against measurements on dense films and bulk glasses of oxides and oxynitrides, this method's mean error, and its root-mean-square error in a change, were: density 1% low and 5% (45 cases); Young's modulus 18% low and 21% (29 cases); index 1% high and 3% (34 cases); dielectric constant κ 3% low and 37% (76 cases); Tauc gap 13% low and 23% (31 cases, and 1 with no value). Over amorphous materials of all sorts, they were 1% high and 2% for 50 bond lengths, and 1% high and 13% for 53 coordination numbers. No formation energy or thermal conductivity was compared.", "properties": {"density": {"bar": "met", "least_change_taken_as_resolved": "12%"}, "Young's modulus": {"bar": "missed, with an error in a change of 21% (23% among films), against a bar of 11% and 64% for predicting no change", "least_change_taken_as_resolved": "26%"}, "refractive index": {"bar": "missed, with an error in a change of 4.1% among films, against a bar of 3.5% and 19% for predicting no change", "least_change_taken_as_resolved": "7%"}, "dielectric constant κ": {"bar": "missed, with an error in a change of 37% (45% among films), against a bar of 15% and 90% for predicting no change", "least_change_taken_as_resolved": "57%"}, "Tauc gap": {"bar": "missed, with an error in a change of 23%, against a bar of 9% and 39% for predicting no change", "least_change_taken_as_resolved": "26%"}, "mean bond length": {"bar": "missed, with an error in a change of 2.7% among films, against a bar of 2% and 22% for predicting no change", "least_change_taken_as_resolved": "4%"}, "mean coordination number": {"bar": "missed, with an error in a change of 13% (15% among films), against a bar of 10% and 69% for predicting no change", "least_change_taken_as_resolved": "17%"}}}, "atoms_in_the_cell": {"Al": 4, "Hf": 20, "O": 64, "Si": 6, "Ti": 3}, "density_g_per_cm3": 7.386, "youngs_modulus_gpa": 129.499, "mean_coordination": 5.727, "mean_bond_length_angstrom": 2.004, "formation_energy_ev_per_atom": -3.486, "static_dielectric_constant": 15.695, "refractive_index": 2.007, "tauc_gap_ev": 4.536, "bulk_modulus_gpa": 105.617, "shear_modulus_gpa": 49.975, "electronic_dielectric_constant": 3.92, "hse06_gap_between_levels_at_gamma_ev": 4.842, "failures": [], "structure_from_the_learned_potential": {"cubic_cell_side_angstrom": 10.456, "positions_angstrom": {"Al": [[0.525, 0.749, 10.455], [8.771, 7.301, 5.411], [7.141, 3.952, 9.814], [0.965, 1.16, 6.087]], "Hf": [[4.157, 1.98, 5.087], [10.214, 9.127, 7.758], [7.291, 3.836, 5.811], [4.899, 6.706, 8.712], [9.247, 5.774, 8.077], [6.88, 9.249, 7.481], [2.232, 10.321, 2.746], [1.998, 7.126, 5.075], [7.085, 7.928, 3.08], [7.519, 6.744, 0.077], [6.075, 1.621, 0.632], [3.157, 9.486, 7.713], [10.199, 8.487, 0.808], [8.516, 1.729, 8.01], [3.321, 7.046, 1.992], [3.325, 3.6, 0.189], [5.455, 4.049, 2.682], [4.624, 8.882, 4.605], [1.632, 6.306, 9.329], [7.228, 0.67, 4.286]], "O": [[7.915, 3.798, 7.846], [7.101, 5.863, 2.112], [2.883, 8.867, 5.853], [8.588, 5.602, 6.176], [8.53, 8.043, 7.019], [0.44, 4.608, 8.577], [0.783, 3.53, 3.378], [2.223, 5.931, 3.41], [9.555, 0.138, 0.932], [2.199, 2.47, 5.543], [5.931, 4.989, 4.614], [4.649, 7.685, 0.133], [9.862, 10.448, 6.117], [2.78, 8.36, 3.525], [7.421, 1.223, 2.116], [10.304, 1.987, 9.393], [5.38, 2.931, 6.601], [5.017, 8.491, 7.466], [4.061, 6.816, 5.333], [4.97, 2.727, 9.558], [3.857, 0.842, 6.882], [1.21, 0.355, 4.469], [9.722, 2.592, 1.535], [7.606, 2.2, 9.792], [8.703, 6.649, 3.771], [4.098, 5.096, 1.582], [5.735, 5.723, 7.08], [9.37, 7.341, 9.725], [0.099, 2.445, 7.083], [6.131, 10.129, 5.726], [8.225, 8.184, 1.422], [3.84, 0.328, 3.975], [5.071, 7.467, 2.962], [6.498, 7.492, 5.181], [0.451, 9.127, 2.64], [1.651, 5.298, 5.84], [1.434, 4.078, 0.813], [6.137, 9.682, 3.311], [5.812, 10.093, 0.606], [8.507, 5.102, 9.89], [3.77, 3.656, 3.978], [0.433, 7.083, 7.814], [9.706, 5.134, 1.947], [3.322, 9.235, 1.381], [2.318, 2.739, 8.958], [6.064, 5.409, 9.771], [5.993, 2.301, 4.084], [6.441, 0.759, 8.094], [6.769, 7.792, 9.027], [9.25, 0.82, 3.579], [3.891, 10.223, 9.446], [4.428, 2.461, 1.585], [6.657, 3.586, 1.137], [1.459, 7.168, 0.679], [8.637, 10.173, 8.435], [7.924, 1.919, 5.987], [1.713, 1.041, 1.232], [8.364, 9.017, 4.385], [2.894, 7.587, 8.491], [3.349, 5.278, 9.415], [1.381, 10.433, 7.457], [0.103, 7.956, 5.271], [8.148, 4.003, 3.877], [0.587, 9.538, 9.723]], "Si": [[9.028, 1.231, 2.019], [0.251, 3.837, 1.891], [4.456, 9.336, 0.232], [5.515, 6.223, 5.572], [8.442, 5.273, 2.954], [0.808, 2.985, 8.478]], "Ti": [[4.977, 1.797, 7.955], [10.151, 9.661, 4.397], [2.049, 4.155, 4.505]]}}, "structure_relaxed_by_dft": {"cubic_cell_side_angstrom": 10.407, "positions_angstrom": {"Al": [[0.533, 0.724, 10.389], [8.668, 7.275, 5.376], [7.039, 3.898, 9.727], [0.947, 1.168, 6.052]], "Hf": [[4.128, 1.979, 5.069], [10.17, 9.077, 7.712], [7.23, 3.804, 5.772], [4.84, 6.661, 8.659], [9.181, 5.746, 8.026], [6.844, 9.214, 7.472], [2.228, 10.263, 2.736], [1.974, 7.1, 5.096], [7.029, 7.901, 3.05], [7.461, 6.687, 0.067], [6.075, 1.583, 0.613], [3.133, 9.473, 7.72], [10.148, 8.431, 0.815], [8.495, 1.725, 7.972], [3.298, 7.004, 1.993], [3.345, 3.603, 0.192], [5.462, 4.017, 2.672], [4.59, 8.857, 4.608], [1.589, 6.291, 9.298], [7.216, 0.667, 4.274]], "O": [[7.825, 3.751, 7.806], [7.03, 5.828, 2.104], [2.827, 8.835, 5.866], [8.52, 5.568, 6.131], [8.485, 7.999, 6.995], [0.43, 4.587, 8.544], [0.754, 3.527, 3.358], [2.207, 5.902, 3.422], [9.512, 0.123, 0.917], [2.187, 2.461, 5.528], [5.891, 4.965, 4.583], [4.667, 7.636, 0.132], [9.801, 0.004, 6.085], [2.749, 8.32, 3.53], [7.386, 1.219, 2.12], [10.287, 1.969, 9.333], [5.339, 2.929, 6.561], [4.97, 8.469, 7.443], [4.046, 6.816, 5.338], [5.048, 2.809, 9.506], [3.846, 0.835, 6.849], [1.208, 0.351, 4.451], [9.686, 2.583, 1.491], [7.615, 2.162, 9.766], [8.652, 6.622, 3.737], [4.08, 5.067, 1.567], [5.71, 5.674, 7.048], [9.372, 7.252, 9.689], [0.085, 2.466, 7.027], [6.111, 10.076, 5.718], [8.186, 8.124, 1.403], [3.812, 0.329, 3.974], [5.036, 7.419, 2.986], [6.509, 7.448, 5.169], [0.45, 9.086, 2.629], [1.682, 5.262, 5.854], [1.437, 4.077, 0.785], [6.082, 9.65, 3.306], [5.884, 9.986, 0.6], [8.422, 5.052, 9.807], [3.743, 3.639, 3.937], [0.437, 7.047, 7.746], [9.65, 5.131, 1.902], [3.363, 9.191, 1.404], [2.357, 2.729, 8.882], [5.991, 5.38, 9.746], [5.964, 2.304, 4.074], [6.392, 0.785, 8.064], [6.754, 7.714, 8.942], [9.232, 0.827, 3.556], [3.919, 10.227, 9.444], [4.424, 2.423, 1.553], [6.65, 3.551, 1.131], [1.477, 7.146, 0.715], [8.594, 10.124, 8.405], [7.885, 1.897, 5.949], [1.716, 1.024, 1.211], [8.306, 8.991, 4.352], [2.862, 7.589, 8.502], [3.309, 5.265, 9.342], [1.363, 0.021, 7.443], [0.066, 7.915, 5.248], [8.09, 3.965, 3.829], [0.598, 9.465, 9.665]], "Si": [[8.993, 1.232, 1.995], [0.248, 3.833, 1.859], [4.49, 9.287, 0.248], [5.494, 6.197, 5.548], [8.39, 5.246, 2.923], [0.833, 2.978, 8.42]], "Ti": [[4.936, 1.819, 7.93], [10.106, 9.615, 4.373], [2.037, 4.148, 4.477]]}}, "run_times": ["melt and quench on the learned potential PET-MAD-S 1.6 (with VASP's single points, to correct its pressure), 6 runs (97 to 102 atoms): 3,340 to 4,161 s each on 4 vCPUs (Intel Xeon).", "r²SCAN+rVV10 relaxation in VASP, 6 runs (97 to 102 atoms): 476 to 1,148 s each on 16 vCPUs (AMD EPYC, Intel Xeon).", "r²SCAN response to a field in VASP, 4 runs (97 to 102 atoms): 1,131 to 2,130 s each on 16 vCPUs (AMD EPYC, Intel Xeon).", "r²SCAN+rVV10 force constants in VASP, 4 runs (97 to 102 atoms): 578 to 878 s each on 16 vCPUs (AMD EPYC, Intel Xeon).", "r²SCAN+rVV10 elastic constants in VASP, 5 runs (97 to 102 atoms): 1,056 to 2,613 s each on 16 vCPUs (AMD EPYC, Intel Xeon).", "HSE06 levels in VASP, 4 runs (97 to 102 atoms): 162 to 245 s each on 16 vCPUs (AMD EPYC, Intel Xeon).", "r²SCAN optical spectrum in VASP, 4 runs (97 to 102 atoms): 640 to 1,044 s each on 16 vCPUs (AMD EPYC).", "r²SCAN+rVV10 elastic constants in VASP, with no result: 1,344 s on 16 vCPUs (Intel Xeon)."]}